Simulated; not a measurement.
{"formula": "BaCuF6", "space_group": "R-3m", "property": "magnetic ordering temperature, exchange couplings and magnons", "method": {"name": "r²SCAN linear response, with a classical Monte Carlo", "program": "The DFT code and UppASD 6.0.2", "known_error": "Our tests had too few crystals with such spins to give its error, but a weak ferromagnet's temperature can be over ten times too high."}, "notes": ["These values belong to the calculated collinear order, which may well not be the real one, and another order would have others.", "The spins are turned slightly, with all the electrons free to relax, and the energy is mapped on E = −Σ J e·e over pairs of unit vectors, so a positive J favours parallel spins.", "The response is on a k-mesh of 1,000 points, with 92 empty bands and a smearing of 0.1 eV.", "The Curie–Weiss temperature is much rougher than an ordering temperature, and can have the wrong sign where couplings compete.", "The remaining notes are on the crystal's structure and ground state.", "Without a U, r²SCAN can turn an insulating oxide or halide with moments into a metal.", "r²SCAN can give a metal moments that are too large, or that the real one lacks, and can choose the wrong order."], "caution": "Some of these results are doubtful; see the notes after them.", "structure": {"cell": {"a": 7.373, "c": 6.968}, "sites": [["Ba", "3a", 0, 0, 0], ["Cu", "3b", 0, 0, 0.5], ["F", "18h", 0.114, 0.886, 0.6572]], "relaxed_in": "r²SCAN", "starting_structure": "a calculated one, made by putting other elements into a structure from the Materials Project or the Crystallography Open Database and relaxing it with the learned potential PET-OMat"}, "values": {"curie_temperature_K": null}, "ground_state": {"method": "r²SCAN", "program": "dft", "energy_above_hull_meV_per_atom": 11, "magnetic_order": "ferromagnetic", "kind_of_order_is_decided_in_this_method": false}, "notes_on_the_results": {"notes": ["This response gave KCuF₃ over four times its measured temperature, so for a fluoride with spins on Cu none of the figures below is given as a value.", "An oxide or a halide without a gap is often a false metal, whose couplings can be far from the real crystal's.", "In this calculation it is a metal. Its spins are Cu 1.00 μB, with what they induce around them.", "The chief couplings in meV, each with the first atom's number of such neighbours: Cu–Cu +0.37 (6 at 4.85 Å), +6.16 (6 at 6.30 Å), +0.38 (6 at 8.82 Å).", "All of one atom's couplings add up to: Cu +40.2 meV. The model fades them out between 7 and 14 Å, and each sum is of the faded ones, though the chief couplings are given whole.", "In the model this order is stable against every small turn, so no spiral, canting or other order lies lower.", "In a classical Monte Carlo (UppASD) it orders at 123 K, against 156 K in mean field. Moments this small change their size as they turn, which the model leaves out, so the temperatures may be wrong by a factor of two or more. The Curie–Weiss temperature is +156 K.", "Magnons, by UppASD's linear spin-wave theory without anisotropy: their band is 156 meV wide, and the stiffness D of ħω = Dq² is 507 meV Å², the geometric mean of three principal values that run from 410 to 770. That is an exchange stiffness A of 1.9 pJ/m. The higher magnons would be broadened by the electrons' spin flips.", "The remaining notes are on the crystal's structure and ground state.", "The magnetic order is undecided, since the lowest states are too close to rank with confidence.", "The Cu ions lie on a symmetry axis and, by a rough count from the net moment, may have their d level partly filled. Uniform strains that split it led to no clearly lower state, but no run started from a Jahn–Teller distortion that alternates from ion to ion. So r²SCAN could have missed a gap that needs such a distortion, or an order of the orbitals or charges."]}, "run_times": {"this_property": ["r²SCAN single point (8 atoms, 175 k-points, spin-polarised, light settings): 8 s on 4 vCPUs (AMD EPYC).", "r²SCAN single point with exchange couplings (8 atoms, 10×10×10 k-mesh, spin-polarised): 3.2 min on 16 vCPUs (AMD EPYC).", "UppASD, classical Heisenberg Monte Carlo temperature scan with the model's ground state and spin waves (1 spin and 47 couplings per cell, supercells of some thousands of spins): 27 s on 16 vCPUs (Intel Xeon).", "Together these used 59 vCPU-minutes."]}}